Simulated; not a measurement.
{"film": "amorphous In–Ga oxide (In:Ga = 1:5)", "defect": "an oxygen vacancy", "method": "Plane-wave PAW DFT in VASP 6.6.1, with the potentials In_d, Ga_d_GW, Zn, O and H, at 450 eV, in a periodic amorphous cell of about 72 metal atoms, made self-consistent at the one k-point (¼, ¼, ¼). Each run begins with a rough one in PBEsol, which in a charged cell gives a BRMIX warning, as it starts from neutral atoms. Every run is a single point at a structure that r²SCAN relaxed in our DFT code, in a cell that a learned potential had quenched. A defect's structure is a minimum from a search about one site. It needn't be the lowest there, nor its charge the stable one. The cell has one defect for about 100 O, and a uniform background cancels any charge. Its O are matched to the perfect film's by the least movement, which also names any vacant site, and a distance from the defect is from the nearest of that site and its H. r²SCAN and LAK are meta-GGAs, and HSE06 is a screened hybrid. A quadrupole coupling, as NMR sees it, is C_Q = eQV_zz/h, where V_zz is the largest principal value in size of the electric field gradient at the nucleus, with the atoms at rest and no spin. η is that tensor's asymmetry, from 0 to 1, and near 1 the sign of C_Q means little. Q is 2.85783 for ²H, −25.58 for ¹⁷O, 772 for ¹¹⁵In, 107 for ⁷¹Ga and 122 for ⁶⁷Zn, in mb (Pyykkö, Mol. Phys. 116, 1328, 2018), the last good to 8%. The cores are frozen, so their polarisation is left out. The atoms described are any H, any hydroxyl's O, the nearest metal to any H on metal and, where electrons are trapped, the nearby metal or pair of metals whose spheres gain most s electrons in r²SCAN. Beside an H, those must also match the metals that hold the electrons in our DFT code. If that leaves no O or no metal, the most changed one is added, which is that within 4 Å whose 1s level the defect moves most, up or down. In, Ga and Zn count as bonded to O within 2.65, 2.35 and 2.5 Å, and to H within 2.45, 2.2 and 2.25, and H to O within 1.3.", "film's_making": "The film is modelled by 8 cubic, periodic and stoichiometric cells of 180 atoms, with no surface and no hydrogen of their own. A learned potential cooled each from a melt, at 10 K/ps from 1,900 to 700 K, at no pressure. r²SCAN relaxed the cells to zero pressure, though a cube keeps a shear stress of about 1 GPa, and aged them: it put a vacancy (neutral, and +2) or a proton at each O, or a hydride beside each metal atom, relaxed, undid that and relaxed again, and kept any form that was over 0.04 eV lower with no O–O or metal–metal bond. A wider search can still find lower ones. A sputtered or ALD film isn't made so, and its structure may differ.", "known_errors": "Against PySCF's r²SCAN with all electrons in 11 small molecules, the gradients at In, Ga and Zn were on average 10 to 12% too small with the usual potentials, and 2 to 4% with semicore ones, which free the next s and p shells. With either they were about 4% too small at O, and 3% too large at H. In four cells of amorphous InGaZnO₄, semicore potentials raised In's by 10%, Ga's by 9% and Zn's by 4%. No value here is corrected for that. In five defects' cells with the usual potentials, a cutoff of 600 eV or four k-points moved an element's in r²SCAN by under 1% on average. No larger cell was tried, and no second code has repeated a film.", "lab_check": "Against seven measured couplings of Zn, Ga and O in crystalline oxides and hydroxides, r²SCAN's median miss was 20%, which misses our bar of 15%, LAK's 20% and HSE06's 18%. r²SCAN's were 20 to 26% too small at three Ga, 43% at the one Zn, and up to 17% too large at three O. With semicore potentials, which we tried afterwards, its median miss was 18%. We found none at In or H, or in a film.", "series": "Quadrupole couplings: oxygen vacancies in amorphous In–Ga oxide (In:Ga = 1:5)", "cell": {"name": "cell 7, site 94", "atoms_with_no_defect": "In12 Ga60 O108", "side_Å": 12.94, "film's_density_g/cm³": 5.5}, "charge": "0", "metals_about_the_vacant_site_in_the_perfect_film": "Ga3", "atoms_within_4_Å_of_the_defect_or_described_below,_by_their_numbers_in_this_cell,_xyz_in_Å": "the vacant site: 0.00 0.00 0.00; Ga 37: -0.93 -1.02 -0.60; Ga 70: -0.75 1.69 0.65; Ga 16: 1.95 0.44 0.74; O 156: 0.89 1.58 1.73; O 158: 2.41 0.58 -1.06; O 163: 0.20 2.65 -0.71; O 133: 0.05 -2.63 -0.82; O 73: -1.85 0.72 2.00; O 94: -2.40 1.64 -0.39; O 129: 2.29 -1.01 1.89; O 177: -0.13 -0.93 -2.99; O 84: -2.05 -2.29 0.85; O 89: -2.85 -1.21 -1.34; In 11: 2.09 -0.87 -2.66; Ga 12: 1.65 -3.28 -0.04; O 87: 2.73 -2.19 -1.13; Ga 40: -0.48 0.76 -3.64; In 9: 1.77 2.68 -2.04; O 97: 0.82 -3.33 1.77; O 102: -1.21 3.38 1.54; Ga 47: -0.96 -3.23 2.08", "nuclei": [{"nucleus": "¹⁷O of atom 156", "is": "the most changed O within 4 Å", "neighbours_(and_how_many_O_each_metal_has)": "Ga at 1.85 Å (4 O), Ga at 1.85 Å (4 O), Ga at 1.97 Å (5 O)", "from_the_defect_Å": 2.5, "in_the_perfect_film": "Ga at 1.82 Å (4 O), Ga at 1.89 Å (5 O), Ga at 1.97 Å (6 O)", "moved_from_there_Å": 0.12, "in_the_perfect_film_in_r²SCAN": {"C_Q_MHz": -5.2, "η": 0.92}, "C_Q_MHz": {"r²SCAN": 5.82, "LAK": 5.38, "HSE06": 6.05}, "η": {"r²SCAN": 0.92, "LAK": 0.97, "HSE06": 0.9}}, {"nucleus": "⁷¹Ga of atom 37", "is": "a metal with a share of the trapped electrons", "neighbours": "O at 1.90, 2.07 and 2.23 Å; nearest metal Ga at 2.99 Å", "from_the_defect_Å": 1.5, "in_the_perfect_film": "O at 1.82, 1.83, 1.90, 2.15 and 2.26 Å; nearest metal Ga at 2.90 Å", "moved_from_there_Å": 0.38, "s_electrons_gained_in_r²SCAN": 0.22, "in_the_perfect_film_in_r²SCAN": {"C_Q_MHz": 28.6, "η": 0.24}, "C_Q_MHz": {"r²SCAN": 29.8, "LAK": 31.0, "HSE06": 30.5}, "η": {"r²SCAN": 0.97, "LAK": 0.98, "HSE06": 0.98}}], "other_atoms_within_4_Å": {"columns": "the atom (and its neighbours), its distance from the defect in Å, C_Q in MHz in the perfect film in r²SCAN, the same here in r²SCAN, LAK and HSE06, and η here in r²SCAN", "rows": ["Ga 70 (5 O, was 6 O) 1.96 -4.0 11.8 11.4 11.8 0.32", "Ga 16 (4 O, was 5 O) 2.13 -10.2 -19.8 -20.0 -20.8 0.99", "O 158 (In2Ga2) 2.70 2.64 -4.32 -4.18 -4.39 0.51", "O 163 (In2Ga) 2.75 -5.18 5.45 5.05 5.66 0.81", "O 133 (Ga3) 2.76 4.79 4.85 4.61 5.00 0.49", "O 73 (InGa3) 2.82 4.28 4.30 4.08 4.46 0.85", "O 94 (Ga3) 2.93 4.10 4.57 4.29 4.73 0.69", "O 129 (Ga3) 3.13 5.31 5.43 5.13 5.60 0.68", "O 177 (InGa2, was InGa3) 3.13 2.54 3.48 3.39 3.58 0.78", "O 84 (InGa3) 3.19 -2.48 -2.32 -2.26 -2.37 0.83", "O 89 (Ga3) 3.37 6.58 6.20 5.89 6.36 0.53", "In 11 (6 O) 3.49 127 116 113 122 0.36", "Ga 12 (5 O) 3.67 15.1 15.4 15.7 16.1 0.89", "O 87 (InGa2) 3.68 5.38 5.36 4.97 5.60 0.14", "Ga 40 (4 O) 3.75 22.1 25.3 25.1 25.9 0.73", "In 9 (6 O) 3.80 -281 253 251 265 0.88", "O 97 (Ga3) 3.85 5.92 5.87 5.49 6.05 0.20", "O 102 (In2Ga) 3.91 4.23 4.04 3.71 4.29 0.48", "Ga 47 (4 O) 3.96 15.5 15.7 15.7 16.1 0.71"]}, "run_times": ["r²SCAN ground state, with core levels and field gradients, in VASP, 2 runs (179 to 180 atoms): 568 to 697 s each on 16 vCPUs (Intel Xeon).", "LAK ground state, with core levels and field gradients, in VASP (179 atoms): 922 s on 16 vCPUs (AMD EPYC).", "HSE06 ground state, with core levels and field gradients, in VASP (179 atoms): 5,195 s on 16 vCPUs (AMD EPYC)."]}